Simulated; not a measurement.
{"formula": "MgTaCoIr", "space_group": "F-43m", "property": "surface energy and work function", "of": {"face": "(1 0 0)", "terminations": ["MgTa, with CoIr at 1.55 Å beneath it as cut", "CoIr, with MgTa at 1.55 Å beneath it as cut"]}, "method": {"name": "r²SCAN on a slab", "program": "dft", "known_error": "In our r²SCAN tests on four faces of Fe and Ni, work functions were 0.25 to 1.0 eV too low, and Fe's mean surface energy matched measurement; other magnets' are untested."}, "notes": ["The slab was started in the crystal's magnetic order, and no other was tried at the face.", "The surface stress is rough: in our test on one face of a metal, it went from 0.8 to 1.9 N/m with the mesh and the thickness.", "The moments are sizes, for each element's outermost atoms, however deep those lie. Each is within a sphere whose radius is about 0.4 of its atom's shortest bond, so a change in that bond at the face changes the value by that alone.", "The cut breaks 10.5 Co–Ir (3.09 Å), 10.5 Mg–Co (2.68 Å), 10.5 Mg–Ir (2.68 Å), 10.5 Mg–Ta (3.09 Å), 10.5 Ta–Co (2.68 Å) and 10.5 Ta–Ir (2.68 Å) bonds per nm², for the two new faces together.", "The slab's two sides differ, so its energy and stress are their means, and any pair of numbers is in the order of the terminations.", "The slab is bare and stoichiometric. A learned potential (PET-OMat) chose its cut and starting positions, from which r²SCAN relaxed it, with its middle held. A reconstruction may have been missed, and no other thickness was tried.", "The values leave out spin–orbit coupling.", "The remaining notes are on the crystal's structure and ground state.", "r²SCAN can give a metal moments that are too large, or that the real one lacks, and can choose the wrong order."], "structure": {"cell": {"a": 6.178}, "sites": [["Mg", "4a", 0, 0, 0], ["Ta", "4b", 0.5, 0.5, 0.5], ["Co", "4c", 0.25, 0.25, 0.25], ["Ir", "4d", 0.75, 0.75, 0.75]], "relaxed_in": "r²SCAN", "starting_structure": "a calculated one from the Alexandria database", "slab": {"atoms": 16, "thickness_A": 12.4, "surface_cell": {"a": 4.37, "b": 4.37, "gamma": 90.0}}}, "values": {"mean_surface_energy_J_per_m2": 2.84, "work_function_eV": [3.95, 4.4], "mean_tensile_surface_stress_averaged_over_directions_N_per_m": 2.3, "outer_atoms_move_out_from_slab_middle_A": [{"Mg": 0.21, "Ta": -0.18}, {"Co": -0.08, "Ir": -0.11}], "moment_within_spheres_of_topmost_atoms_μB": [{"Co": 1.54}, {"Co": 1.76}], "their_moment_within_spheres_in_the_crystal_μB": [{"Co": 1.51}, {"Co": 1.51}]}, "ground_state": {"method": "r²SCAN", "program": "dft", "energy_above_hull_meV_per_atom": 0, "magnetic_order": "antiferromagnetic"}, "notes_on_the_results": {"notes": ["Another cut of this face gives 2.79 J/m².", "Another cut of this face gives 3.06 J/m²."]}, "run_times": {"this_property": ["The learned potential PET-OMat, first guess at the structure, which DFT may not use (8 atoms): 7 s on 4 vCPUs (Intel Xeon).", "The learned potential PET-OMat, screening and relaxations of candidate slabs, 3 runs (at most 96 atoms): from 30 s (1 face) to 1.8 min (8 faces) on 16 vCPUs (AMD EPYC), summing to 3.2 min.", "r²SCAN relaxation in a fixed cell, 6 runs (spin-polarised, cell with vacuum): from 41 s (16 atoms, 81 k-points, 5 steps) to 4.0 min (32 atoms, 36 k-points, 6 steps) on 16 vCPUs, summing to 12 min.", "r²SCAN single point, 11 runs (spin-polarised): from 17 s (8 atoms, 1,859 k-points) to 3.1 min (48 atoms, 56 k-points, cell with vacuum) on 16 vCPUs (AMD EPYC), summing to 13 min.", "Together these used 7.7 vCPU-hours.", "These runs were for 6 cuts of its faces together."]}}